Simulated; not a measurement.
{"formula": "Rb4TeI7", "space_group": "C2/m", "property": "a calculation that gave no result", "of": {"calculation": "the analysis of the shells"}, "method": {"name": "the analysis of the shells, for the crystal as relaxed in r²SCAN+rVV10", "program": "dft"}, "notes": ["The remaining notes are on the crystal's structure and ground state.", "Without a U, r²SCAN+rVV10 can turn an insulating oxide or halide with moments into a metal.", "r²SCAN+rVV10 can give a metal moments that are too large, or that the real one lacks, and can choose the wrong order."], "caution": "The crystal's structure or ground state is in some doubt; see the notes after the results.", "structure": {"cell": {"a": 18.495, "b": 6.105, "c": 11.962, "beta": 121.45}, "sites": [["Rb", "4i", 0.2836, 0, 0.6855], ["Rb", "4i", 0.4536, 0, 0.2679], ["Te", "2a", 0, 0, 0], ["I", "2b", 0, 0.5, 0], ["I", "4i", 0.069, 0, 0.2857], ["I", "4i", 0.2407, 0, 0.979], ["I", "4i", 0.3395, 0, 0.4274]], "relaxed_in": "r²SCAN+rVV10", "starting_structure": "a calculated one from the Alexandria database"}, "ground_state": {"method": "r²SCAN+rVV10", "program": "dft", "energy_above_hull_meV_per_atom": 104, "magnetic_order": "antiferromagnetic", "kind_of_order_is_decided_in_this_method": false}, "notes_on_the_results": {"notes": ["The DFT code has no result, since this run didn't finish.", "The remaining notes are on the crystal's structure and ground state.", "The magnetic order is undecided, since the lowest states are too close to rank with confidence."]}, "run_times": {"this_calculation": ["r²SCAN+rVV10 single point with density of states (48 atoms, 6×6×6 k-mesh, 12×12×12 k-mesh for the density of states, spin-polarised): 94 min on 32 vCPUs (Intel Xeon).", "r²SCAN+rVV10 single point with density of states, out of memory (48 atoms, 10×10×10 k-mesh, 12×12×12 k-mesh for the density of states, spin-polarised): 29 s on 16 vCPUs (Intel Xeon).", "Together these used 50 vCPU-hours."]}}